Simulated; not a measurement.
{"formula": "Ca2CuCoN2", "space_group": "Pmmm", "property": "band gap", "method": {"name": "HSE06, without phonons or spin–orbit coupling", "program": "dft", "known_error": "In our tests on 44 magnetic insulators of 3d metals, HSE06 missed the measured gap, mostly an edge of absorption, by 0.7 eV on average, and was usually too wide."}, "notes": ["Whether the gap is direct is judged in the zone of the magnetic cell, which is twice as large as the crystal's primitive cell and folds its bands.", "HSE06 can open a false gap in a magnetic chalcogenide, pnictide or intermetallic compound of V, Cr, Fe, Co or Ni that is really a metal, or make a real gap far too wide: in one of our tests three times the measured one.", "The remaining notes are on the crystal's structure and ground state.", "r²SCAN can choose the wrong magnetic order, or give one to a crystal that really has none."], "structure": {"cell": {"a": 3.539, "b": 3.694, "c": 6.899}, "sites": [["Ca", "2q", 0, 0, 0.248], ["Cu", "1f", 0.5, 0.5, 0], ["Co", "1h", 0.5, 0.5, 0.5], ["N", "1b", 0.5, 0, 0], ["N", "1g", 0, 0.5, 0.5]], "relaxed_in": "r²SCAN", "starting_structure": "a calculated one, made by putting other elements into a structure from the Materials Project or the Crystallography Open Database and relaxing it with the learned potential PET-OMat"}, "values": {"band_gap_eV": 1.26, "gap_type": "direct", "least_direct_gap_eV": 1.26}, "ground_state": {"method": "r²SCAN", "program": "dft", "energy_above_hull_meV_per_atom": 6, "band_gap_eV": 0.45, "magnetic_order": "antiferromagnetic"}, "run_times": {"this_property": ["HSE06 single point with band energies (12 atoms, 45 k-points, bands at 5 k-points, spin-polarised): 46 s on 16 vCPUs (AMD EPYC)."]}}